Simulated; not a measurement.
{"formula": "RbBa4Sb3O", "space_group": "I4/mcm", "property": "surface energy and band edges", "of": {"face": "(1 0 0)", "termination": "2 Ba, with Sb at 0.39 Å beneath it as cut"}, "method": {"name": "r²SCAN+rVV10 on a slab, with HSE06 for the band edges that are marked so", "program": "dft", "known_error": "In our tests on ten faces, ionisation energies were on average 0.4 eV off in HSE06 and 0.8 in r²SCAN, and up to 1.1 and 1.7 too low (MgO), and seven faces' affinities 0.3 and 0.4 eV off on average, and up to 0.9 and 1.2; the surface energy is untested."}, "notes": ["The band edges are the crystal's own, and leave out the face's states in the gap.", "The slab is bare and stoichiometric. A learned potential (PET-OMat) chose its cut and starting positions, from which r²SCAN+rVV10 relaxed it, with its middle held. A reconstruction may have been missed.", "The values leave out spin–orbit coupling.", "The remaining notes are on the crystal's structure and ground state.", "Without spin–orbit coupling, a narrow gap in r²SCAN+rVV10 of a compound of Sb, Te, Hg or Tl can be too wide as well as too narrow."], "structure": {"cell": {"a": 8.954, "c": 16.461}, "sites": [["Rb", "4c", 0, 0, 0], ["Ba", "16l", 0.1577, 0.6577, 0.1549], ["Sb", "4a", 0, 0, 0.25], ["Sb", "8h", 0.3863, 0.8863, 0], ["O", "4b", 0, 0.5, 0.25]], "relaxed_in": "r²SCAN+rVV10", "starting_structure": "a calculated one from the Materials Project", "slab": {"atoms": 90, "thickness_A": 22.4, "surface_cell": {"a": 8.95, "b": 16.46, "gamma": 90.0}}}, "values": {"surface_energy_J_per_m2": 0.45, "ionisation_energy_eV": 2.45, "electron_affinity_eV": 1.28, "ionisation_energy_hse06_eV": 2.58, "electron_affinity_hse06_eV": 1.03, "gap_at_face_eV": 0.94, "empty_surface_states_below_conduction_bottom_eV": 0.23, "tensile_surface_stress_averaged_over_directions_N_per_m": 0.3, "outer_atoms_move_out_from_slab_middle_A": {"Ba": -0.21}}, "ground_state": {"method": "r²SCAN+rVV10", "program": "dft", "energy_above_hull_meV_per_atom": 0, "magnetic_order": "none"}, "notes_on_the_results": {"notes": ["The cut breaks 5.4 Ba–Sb (3.72 Å) and 2.7 Rb–Sb (3.61 Å) bonds per nm², besides 5.4 Rb–Ba (4.23 Å) contacts, for the two new faces together."]}, "run_times": {"this_property": ["The learned potential PET-OMat, first guess at the structure, which DFT may not use (18 atoms): 6 s on 4 vCPUs (Intel Xeon).", "The learned potential PET-OMat, screening and relaxations of candidate slabs, 3 runs (at most 128 atoms): from 89 s (1 face) to 6.5 min (13 faces) on 16 vCPUs (AMD EPYC), summing to 9.8 min.", "r²SCAN+rVV10 relaxation in a fixed cell (54 atoms, 2 k-points, cell with vacuum, 5 steps): 55 s on 4 vCPUs (AMD EPYC 9R45).", "r²SCAN+rVV10 relaxation in a fixed cell, 6 runs (cell with vacuum): from 55 s (54 atoms, 4 k-points, 6 steps) to 5.9 min (108 atoms, 12 k-points, 4 steps) on 16 vCPUs, summing to 15 min.", "r²SCAN+rVV10 single point (54 atoms, 8 k-points, cell with vacuum): 4 s on one H100 GPU.", "r²SCAN+rVV10 single point, 3 runs (18 atoms): from 18 s (64 k-points) to 32 s (63 k-points) on 4 vCPUs, summing to 82 s.", "r²SCAN+rVV10 single point, 12 runs: from 16 s (54 atoms, 2 k-points, cell with vacuum) to 7.2 min (108 atoms, 24 k-points, cell with vacuum) on 16 vCPUs, summing to 27 min.", "r²SCAN+rVV10 single point with band energies, 2 runs (cell with vacuum): 3.4 min (72 atoms, 9 k-points, bands at 12 k-points) and 4.2 min (90 atoms, 8 k-points, bands at 14 k-points) on 16 vCPUs (AMD EPYC).", "r²SCAN+rVV10 single point with band energies, 2 runs (18 atoms, bands at 1 k-point): 16 s (16 k-points) and 17 s (3×3×3 k-mesh) on 4 vCPUs (AMD EPYC).", "HSE06 single point with band energies (18 atoms, 3×3×3 k-mesh, bands at 2 k-points): 24 s on 32 vCPUs (AMD EPYC).", "HSE06 single point, 3 runs (cell with vacuum): from 2.0 min (54 atoms, 2 k-points) to 9.6 min (72 atoms, 4 k-points) on 16 vCPUs (AMD EPYC), summing to 17 min.", "Together these used 21 vCPU-hours and 4 s of an H100.", "These runs were for 4 cuts of its faces together."]}}